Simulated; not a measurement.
{"formula": "AgRuVO6", "space_group": "C2/c", "property": "Bader charges", "method": {"name": "r²SCAN, with Bader's analysis of the density", "program": "our DFT code", "known_error": "In our tests on over 100 crystals, our DFT code's and VASP's mean charges of an element differed by 0.01 e in the median, and by about 0.3 e at most, in perchlorates, where our DFT code's match a calculation with all the electrons."}, "notes": ["A Bader charge is not an oxidation state: in a salt it's usually smaller, and in an alloy it also counts how the atoms share the space.", "Our own script averages the atoms' charges, and gives any maximum of the density on a bond between two like atoms of a non-metal or metalloid to those atoms.", "The remaining notes are on the crystal's structure and ground state.", "r²SCAN can choose the wrong magnetic order, or give one to a crystal that really has none."], "caution": "The crystal's structure or ground state is in some doubt; see the notes after the results.", "values": {"mean_charges_e": {"Ag": 1.13, "Ru": 2.15, "V": 2.33, "O": -0.94}, "mean_basin_volumes_Å3": {"Ag": 14.9, "Ru": 9.7, "V": 6.2, "O": 12.0}}, "structure": {"cell": {"a": 4.97, "b": 8.825, "c": 9.364, "beta": 91.01}, "sites": [["Ag", "4a", 0, 0, 0], ["Ru", "4e", 0, 0.3541, 0.25], ["V", "4e", 0, 0.684, 0.25], ["O", "8f", 0.1407, 0.4776, 0.8596], ["O", "8f", 0.1828, 0.17, 0.8645], ["O", "8f", 0.1987, 0.2073, 0.3591]], "relaxed_in": "r²SCAN", "starting_structure": "a calculated one from the Alexandria database"}, "ground_state": {"method": "r²SCAN", "program": "our DFT code", "energy_above_hull_meV_per_atom": 66, "magnetic_order": "antiferromagnetic", "kind_of_order_is_decided_in_this_method": false}, "notes_on_the_results": {"notes": ["The remaining notes are on the crystal's structure and ground state.", "The crystal's relaxation began in space group P-31c with 18 atoms in the primitive cell, and didn't keep that symmetry.", "The magnetic order is undecided, since the states that were compared may fill their orbitals differently.", "Against the structure on which the magnetic orders were first compared, the lowest one's relaxation strains the crystal by up to 1.6% and shifts atoms by up to 0.20 Å.", "Without a U, the gap in r²SCAN of a compound with moments on an open d shell can be several times too narrow.", "The ground state leaves out spin–orbit coupling, which is strong on Ru, and can change or remove the moments, and with them the order and any gap."]}, "run_times": {"this_property": ["Our DFT code, r²SCAN single point with Bader charges (36 atoms, 300 k-points, spin-polarised): 3.2 min on 16 vCPUs (AMD EPYC)."]}}